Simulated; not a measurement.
{"formula": "Cu2Al2Te3S", "space_group": "C2", "property": "surface energy and band edges", "of": {"face": "(1 1 0)", "terminations": ["S, with Al at 0.55 Å beneath it as cut", "Cu, with Te at 0.74 Å beneath it as cut"]}, "method": {"name": "r²SCAN+rVV10 on a slab, with HSE06 for the band edges that are marked so", "program": "dft", "known_error": "In our tests on ten faces, ionisation energies were on average 0.4 eV off in HSE06 and 0.8 in r²SCAN, and up to 1.1 and 1.7 too low (MgO), and seven faces' affinities 0.3 and 0.4 eV off on average, and up to 0.9 and 1.2; the surface energy is untested."}, "notes": ["The cut breaks 5.3 Cu–S (2.29 Å), 2.6 Al–Te (2.60 Å) and 2.6 Cu–Te (2.57 Å) bonds per nm², for the two new faces together.", "The slab's two sides differ, so its energy and stress are their means, and any pair of numbers is in the order of the terminations.", "The slab is bare and stoichiometric. A learned potential (PET-OMat) chose its cut and starting positions, from which r²SCAN+rVV10 relaxed it, with its middle held. A reconstruction may have been missed.", "The values leave out spin–orbit coupling.", "The remaining notes are on the crystal's structure and ground state.", "r²SCAN+rVV10 puts Cu's and Ag's filled d levels too high, so such a compound's gap is typically 0.6 to 1.1 eV too narrow, and can close."], "caution": "Some of these results are doubtful; see the notes after them.", "values": {"mean_surface_energy_J_per_m2": 0.57, "ionisation_energy_eV": [5.14, 4.99], "electron_affinity_eV": [3.72, 3.57], "ionisation_energy_hse06_eV": [5.63, 5.43], "electron_affinity_hse06_eV": [3.57, 3.37], "mean_tensile_surface_stress_averaged_over_directions_N_per_m": 0.0, "outer_atoms_move_out_from_slab_middle_A": [{"S": -0.22}, {"Cu": -1.15}]}, "structure": {"cell": {"a": 12.879, "b": 5.823, "c": 5.836, "beta": 116.21}, "sites": [["Cu", "4c", 0.1137, 0, 0.8369], ["Al", "4c", 0.1178, 0.4522, 0.387], ["Te", "2a", 0, 0.7277, 0], ["Te", "4c", 0.2496, 0.7212, 0.7611], ["S", "2b", 0, 0.229, 0.5]], "relaxed_in": "r²SCAN+rVV10", "starting_structure": "a calculated one from the Open Quantum Materials Database", "slab": {"atoms": 32, "thickness_A": 20.8, "surface_cell": {"a": 5.84, "b": 7.07, "gamma": 113.7}}}, "ground_state": {"method": "r²SCAN+rVV10", "program": "dft", "energy_above_hull_meV_per_atom": 33, "magnetic_order": "none"}, "notes_on_the_results": {"notes": ["Relaxing moves Cu atoms by up to 1.5 Å, so the values are of a face that has rearranged, and may no longer end as it was cut.", "Another cut of this face gives 0.53 J/m², as the mean of its two sides."]}, "run_times": {"this_property": ["The learned potential PET-OMat, first guess at the structure, which DFT may not use (8 atoms): 11 s on 4 vCPUs (Intel Xeon).", "The learned potential PET-OMat, screening and relaxations of candidate slabs, 3 runs (at most 128 atoms): from 48 s (1 face) to 3.9 min (15 faces) on 16 vCPUs, summing to 5.5 min.", "r²SCAN+rVV10 single point, 15 runs (cell with vacuum): from 18 s (24 atoms, 12 k-points) to 41 s (40 atoms, 9 k-points) on 16 vCPUs (AMD EPYC), summing to 6.7 min.", "r²SCAN+rVV10 single point, 8 runs: from 14 s (8 atoms, 54 k-points) to 42 s (24 atoms, 6 k-points, cell with vacuum) on 4 vCPUs (AMD EPYC), summing to 3.8 min.", "r²SCAN+rVV10 relaxation in a fixed cell, 10 runs (9 k-points, cell with vacuum): from 27 s (24 atoms, 5 steps) to 60 s (40 atoms, 7 steps) on 16 vCPUs (AMD EPYC), summing to 6.2 min.", "r²SCAN+rVV10 single point with band energies, 5 runs (cell with vacuum): from 55 s to 77 s (both of those: 32 atoms, 12 k-points, bands at 29 k-points) on 16 vCPUs (AMD EPYC), summing to 5.5 min.", "r²SCAN+rVV10 single point with band energies, 2 runs (8 atoms, bands at 1 k-point): 8 s (32 k-points) and 14 s (75 k-points) on 4 vCPUs (AMD EPYC).", "HSE06 single point with band energies (8 atoms, 75 k-points, bands at 3 k-points): 43 s on 16 vCPUs (AMD EPYC).", "HSE06 single point, 5 runs (24 atoms, cell with vacuum): from 4.5 min (4 k-points) to 11 min (6 k-points) on 16 vCPUs (AMD EPYC), summing to 34 min.", "Together these used 16 vCPU-hours.", "These runs were for 5 cuts of its faces together."]}}